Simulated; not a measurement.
{"formula": "CdBeSe2", "space_group": "Cm", "property": "orbital make-up of the electronic states", "method": {"name": "r²SCAN, with Löwdin's projections of the states", "program": "our DFT code", "known_error": "In our tests on 61 crystals, our DFT code and VASP agreed within 0.05 eV on a centre and 1 point on a share nine times in ten, but another choice of orbitals often changes a share by 10 to 60% of itself, and typically moves a centre by 0.1 eV, or by 0.3 for an early metal's d and 0.7 for a metal's p."}, "notes": ["Our DFT code projects the states on free atoms' orbitals, made orthogonal by Löwdin's method, and our own script averages over energy, so counts and shares are approximate.", "A shell's centre is the mean energy of the middle 80% of its filled states, over all its element's atoms, and its marks are the means around their 10% and 90% points. Its count includes its share of the bonds, so a formally empty shell has one too.", "In our tests against measurement (in arXiv:1505.05245 and arXiv:2007.11150), r²SCAN put the d states of Zn and Cd 1.6 to 3.2 eV too high.", "Energies are from the valence-band top, and states are counted down to −17 eV. A shell may have gaps between its marks, so its centre is a mean and needn't be a level. Weight in a distant band can pull a mark far out, and the centre too.", "The shares of the highest filled and the lowest empty state are means over any states that are degenerate with them. Those within 0.3 eV can differ, since a flatter band nearby can outweigh that state.", "These states are calculated without spin–orbit coupling, which would split Se 4p.", "The remaining notes are on the crystal's structure and ground state.", "The gap in r²SCAN is typically 20 to 30% too narrow, by our tests."], "caution": "Some of these results are doubtful; see the notes after them.", "values": {"filled_shells": {"Cd 4d": {"electrons_per_atom": 10.0, "centre_eV": -8.15, "lower_mark_eV": -8.3, "upper_mark_eV": -7.9}, "Se 4p": {"electrons_per_atom": 4.8, "centre_eV": -2.55, "lower_mark_eV": -4.9, "upper_mark_eV": -0.8}}, "shares_within_0.3_eV_of_the_valence_band_top_percent": {"Se 4p": 94, "Cd 4d": 3, "the rest": 3}, "shares_within_0.3_eV_of_the_conduction_band_bottom_percent": {"Se 4p": 14, "the rest": 86}, "shares_of_the_highest_filled_state_percent": {"Se 4p": 95, "Cd 4d": 4, "the rest": 1}, "shares_of_the_lowest_empty_state_percent": {"Se 4p": 9, "the rest": 91}}, "structure": {"cell": {"a": 13.064, "b": 3.915, "c": 7.059, "beta": 98.6}, "sites": [["Cd", "2a", 0, 0, 0], ["Cd", "2a", 0.2383, 0, 0.7205], ["Be", "2a", 0.4878, 0, 0.471], ["Be", "2a", 0.7481, 0, 0.2425], ["Se", "2a", 0.2039, 0, 0.0798], ["Se", "2a", 0.4415, 0, 0.7605], ["Se", "2a", 0.6611, 0, 0.4945], ["Se", "2a", 0.9221, 0, 0.3238]], "relaxed_in": "r²SCAN", "starting_structure": "a calculated one from the Alexandria database"}, "ground_state": {"method": "r²SCAN", "program": "our DFT code", "energy_above_hull_meV_per_atom": 55, "magnetic_order": "none"}, "notes_on_the_results": {"notes": ["The rest of the states lies in shells that aren't named, such as most elements' outer s, or in no orbital, as between the atoms. At the conduction-band bottom it is so large that the named shells are a poor description. Most metals' empty p shells aren't projected on, so their neighbours' counts and shares take in part of that weight."]}, "run_times": {"this_property": ["Our DFT code, r²SCAN single point with density of states (8 atoms, 196 k-points, 1,800-point k-mesh for the density of states): 35 s on 16 vCPUs (AMD EPYC)."]}}